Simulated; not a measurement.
{"formula": "Sr3AgO4", "space_group": "P4/mmm", "property": "magnetic moments under pressure", "method": {"name": "r²SCAN, from cells of slightly less and more volume with the shape and atoms relaxed, at 0 K", "program": "dft", "known_error": "In our tests of r²SCAN on three strongly magnetic metals, the net moment's fall with pressure was within 12% of the measured one in two of them, but three times too small in YFe₂, and in 29 crystals whose d ln m/d ln V was 1 or more, another meta-GGA found no magnetic order in half, and typically differed by a factor of two in the rest."}, "notes": ["The remaining notes are on the crystal's structure and ground state.", "Without a U, r²SCAN can turn an insulating oxide or halide with moments into a metal.", "r²SCAN can give a metal moments that are too large, or that the real one lacks, and can choose the wrong order."], "caution": "The crystal's structure or ground state is in some doubt; see the notes after the results.", "values": {"log_moment_slope_with_log_volume": 0.29, "hydrostatic_bulk_modulus_GPa": 94.3}, "structure": {"cell": {"a": 3.603, "c": 9.933}, "sites": [["Ag", "1a", 0, 0, 0], ["Sr", "1b", 0, 0, 0.5], ["Sr", "2h", 0.5, 0.5, 0.2355], ["O", "1c", 0.5, 0.5, 0], ["O", "1d", 0.5, 0.5, 0.5], ["O", "2g", 0, 0, 0.238]], "relaxed_in": "r²SCAN", "starting_structure": "a calculated one from the Alexandria database"}, "ground_state": {"method": "r²SCAN", "program": "dft", "energy_above_hull_meV_per_atom": 98, "magnetic_order": "antiferromagnetic", "kind_of_order_is_decided_in_this_method": false}, "notes_on_the_results": {"notes": ["With 2% less and more volume (steps of 0.02 in ln V), and the shape and atoms relaxed, in the same magnetic order, the pressure changes by +1.97 and −1.80 GPa, which is a bulk modulus of 94.3 GPa. Each 1% of volume changes a by 0.34% and c by 0.32%.", "The integral of the spin density's size, which is 0.15 μB per atom, changes by −0.57% when squeezed and by +0.57% when stretched, so d ln m/d ln V is 0.29.", "The remaining notes are on the crystal's structure and ground state.", "The magnetic order is undecided, since the lowest states are too close to rank with confidence.", "Its largest moments lie on anions, and r²SCAN could have missed a gap that needs a distortion, or an order of the orbitals or charges."]}, "run_times": {"this_property": ["r²SCAN relaxation in a fixed cell, 5 runs (16 atoms, 392 k-points, spin-polarised): from 11 s (1 step) to 43 s (4 steps) on 16 vCPUs, summing to 2.3 min."]}}